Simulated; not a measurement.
{"formula": "SrHfV2O8", "space_group": "C2/m", "property": "large polarons", "method": {"name": "r²SCAN, by Fröhlich's model and Feynman's solution of it, from the band masses, the Born charges and the vibrations at Γ", "program": "dft", "known_error": "In our tests on six simple semiconductors and halides, the electrons' coupling lay within 20% of the value that follows from measurements in five (listed by Devreese, arXiv:cond-mat/0004497) and was half of it in CuCl (whose measured phonon we took from memory), and holes, edges of d or f bands and compounds of Pb, Bi or Po weren't tested."}, "notes": ["Spin–orbit coupling is left out. Where an edge is made of the levels of Hf, other than s levels, it can change that carrier's mass severalfold, and the other values change with the mass.", "Masses are in electron masses, at the polar phonons' energy from each band edge, and α is the Fröhlich coupling. The model leaves out short-range forces, which can trap a carrier whatever its α.", "Here k is in the reciprocal vectors of the cell that is given.", "The remaining notes are on the crystal's structure and ground state.", "In our tests on thirteen oxides of pentavalent V, the gap in r²SCAN was from 13% narrower than the measured one to 30% wider, and more often wider."], "caution": "Some of these results are doubtful; see the notes after them.", "values": {"electron_frohlich_coupling": 4.22, "electron_polaron_binding_meV": 227, "electron_polaron_mass_m_e": 4.4, "hole_frohlich_coupling": 5.89, "hole_polaron_binding_meV": null, "hole_polaron_mass_m_e": null, "mean_longitudinal_polar_phonon_meV": 50}, "structure": {"cell": {"a": 8.736, "b": 5.731, "c": 7.344, "beta": 91.18}, "sites": [["Sr", "2a", 0, 0, 0], ["Hf", "2c", 0, 0, 0.5], ["V", "4i", 0.366, 0, 0.7265], ["O", "4i", 0.2307, 0, 0.5578], ["O", "4i", 0.2875, 0, 0.9281], ["O", "8j", 0.025, 0.2449, 0.293]], "relaxed_in": "r²SCAN", "starting_structure": "a calculated one, made by putting other elements into a structure from the Materials Project or the Crystallography Open Database and relaxing it with the learned potential PET-OMat"}, "ground_state": {"method": "r²SCAN", "program": "dft", "energy_above_hull_meV_per_atom": 1, "magnetic_order": "none"}, "notes_on_the_results": {"notes": ["ε∞ is 3.60 and ε₀ is 13.9, and 1/ε∞ − 1/ε₀, as a mean over directions, is 0.201. The longitudinal polar modes that screen most lie between 16 and 121 meV. One mean stands for them only roughly.", "Electrons, at Γ: the conductivity mass is 1.2, and α uses ⟨√m⟩² = 1.4. Summed over the polar modes, α is 4.22, and with a mean phonon of 51 meV the length √(ħ/2mω) is 7.5 Å. The polaron is bound by 227 meV, and its mass is 4.4. With the band's anisotropy, the coupling is taken to add to the polaron's mass as α = 4.83 would in a round band. By direction and band, the masses run from about 0.77 to 3.5 or more, so one mass stands for them only roughly.", "Holes, at the zone-boundary point k = (0, 0, 0.5): the conductivity mass is 2.3, and α uses ⟨√m⟩² = 2.7. Summed over the polar modes, α is 5.89, and with a mean phonon of 52 meV the length √(ħ/2mω) is 5.2 Å. The polaron is bound by 338 meV, and its mass is 48. With the band's anisotropy, the coupling is taken to add to the polaron's mass as α = 7.46 would in a round band. By direction and band, the masses run from about 1.2 to 9.0 or more, so one mass stands for them only roughly. The polaron's binding and mass count as no value, since so strongly coupled a carrier may well trap itself and hop, which a large polaron's model doesn't describe."]}, "run_times": {"this_property": ["r²SCAN DFPT Γ-point phonons, permittivity and Born charges with their ground state (12 atoms, 48 k-points, further k-points of its own for the field's response): 24 s on 16 vCPUs (AMD EPYC).", "r²SCAN single point with band energies, 2 runs (12 atoms, 48 k-points, bands at 105 k-points): 8 to 10 s each on 16 vCPUs (AMD EPYC).", "Together these used 11 vCPU-minutes."]}}